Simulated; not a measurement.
{"formula": "NaVBr4", "space_group": "P-1", "property": "band gap", "method": {"name": "HSE06, without phonons or spin–orbit coupling", "program": "dft", "known_error": "In our tests on 44 magnetic insulators of 3d metals, HSE06 missed the measured gap, mostly an edge of absorption, by 0.7 eV on average, and was usually too wide."}, "notes": ["The least direct gap is taken within one spin.", "HSE06's band edges were sought on its k-mesh, at points where the ground state's bands lie at or near their edges, and where its own levels pointed to a narrower gap. So a place that symmetry doesn't fix is usually taken from those bands, and is only rough.", "HSE06 can hold up moments and open a false gap in a compound that is really a metal, as many with one d electron or a mixed valence are.", "Coordinates of k are in the reciprocal axes of the conventional cell.", "The remaining notes are on the crystal's structure and ground state.", "r²SCAN+U+rVV10 can choose the wrong magnetic order, or give one to a crystal that really has none.", "With a U, an order of the d orbitals can distort a crystal far more than it really does."], "caution": "The crystal's structure or ground state is in some doubt; see the notes after the results.", "values": {"band_gap_eV": 2.41, "gap_type": "indirect", "valence_top_at": "Γ", "conduction_bottom_at": "zone-boundary point k = (0.5, 0.5, 0.5)", "least_direct_gap_eV": 2.57, "least_direct_gap_at": "near k = (−0.25, 0.42, 0.5)", "sizes_of_the_largest_moments_within_atomic_spheres_μB": {"V": 1.86}}, "structure": {"cell": {"a": 3.818, "b": 6.12, "c": 7.06, "alpha": 87.87, "beta": 89.93, "gamma": 88.98}, "sites": [["Na", "1a", 0, 0, 0], ["V", "1f", 0.5, 0, 0.5], ["Br", "2i", 0.0037, 0.2356, 0.6372], ["Br", "2i", 0.4922, 0.2474, 0.2079]], "relaxed_in": "r²SCAN+U+rVV10 (U = 1 eV on V)", "starting_structure": "a calculated one from the Alexandria database"}, "ground_state": {"method": "r²SCAN+U+rVV10", "program": "dft", "energy_above_hull_meV_per_atom": 36, "band_gap_eV": 1.08, "magnetic_order": "ferromagnetic", "kind_of_order_is_decided_in_this_method": false}, "notes_on_the_results": {"notes": ["Both edges belong to the majority spin.", "The remaining notes are on the crystal's structure and ground state.", "The crystal's relaxation began in space group P2/m with 6 atoms in the primitive cell, and didn't keep that symmetry.", "The magnetic order is undecided, since the lowest states are too close to rank with confidence.", "The gap depends on the order: in r²SCAN+U+rVV10 and on the same k-points, another state, with opposed spins and no net moment, has a gap that is 0.05 eV wider."]}, "run_times": {"this_property": ["HSE06 single point with band energies (6 atoms, 48 k-points, bands at 7 k-points, spin-polarised): 44 s on 16 vCPUs (Intel Xeon)."]}}